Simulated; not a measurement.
{"formula": "TaCo3", "space_group": "Pm-3m", "property": "surface energy and work function", "of": {"face": "(1 1 0)", "termination": "half a plane of Co, with TaCo at 1.28 Å beneath it as cut"}, "method": {"name": "r²SCAN on a slab", "program": "dft", "known_error": "In our r²SCAN tests on four faces of Fe and Ni, work functions were 0.25 to 1.0 eV too low, and Fe's mean surface energy matched measurement; other magnets' are untested."}, "notes": ["The slab was started in the crystal's magnetic order, and no other was tried at the face.", "The surface stress is rough: in our test on one face of a metal, it went from 0.8 to 1.9 N/m with the mesh and the thickness.", "The moments are sizes, for each element's outermost atoms, however deep those lie. Each is within a sphere whose radius is about 0.4 of its atom's shortest bond, so a change in that bond at the face changes the value by that alone.", "The cut leaves half of one plane on each side, and a face that ends in a whole plane can have very different values.", "The cut breaks 32.4 Co–Co (2.56 Å) and 32.4 Ta–Co (2.56 Å) bonds per nm², for the two new faces together.", "The slab is bare and stoichiometric. A learned potential (PET-OMat) chose its cut and starting positions, from which r²SCAN relaxed it. A reconstruction may have been missed, and no other thickness was tried.", "The values leave out spin–orbit coupling.", "The remaining notes are on the crystal's structure and ground state.", "A real form can lie above another if it is made at high pressure or temperature. DFT can also misrank two forms, as r²SCAN puts rutile above anatase, and hcp Co above bcc.", "r²SCAN puts the magnetic metals Cr, Fe and Co too low in energy beside many of their compounds, so one that has been made can seem unstable, most of all where that element is among its competing phases.", "r²SCAN can give a metal moments that are too large, or that the real one lacks, and can choose the wrong order."], "caution": "The crystal's structure or ground state is in some doubt; see the notes after the results.", "values": {"surface_energy_J_per_m2": 3.0, "work_function_eV": 4.61, "tensile_surface_stress_averaged_over_directions_N_per_m": 1.5, "outer_atoms_move_out_from_slab_middle_A": {"Co": -0.2}, "moment_within_spheres_of_topmost_atoms_μB": {"Co": 1.7}, "their_moment_within_spheres_in_the_crystal_μB": {"Co": 0.84}}, "structure": {"cell": {"a": 3.619}, "sites": [["Ta", "1a", 0, 0, 0], ["Co", "3c", 0, 0.5, 0.5]], "relaxed_in": "r²SCAN", "starting_structure": "a measured one from the Crystallography Open Database", "slab": {"atoms": 32, "thickness_A": 10.2, "surface_cell": {"a": 5.12, "b": 7.24, "gamma": 90.0}}}, "ground_state": {"method": "r²SCAN", "program": "dft", "energy_above_hull_meV_per_atom": 28, "magnetic_order": "ferromagnetic"}, "notes_on_the_results": {"notes": ["Another cut of this face gives 2.89 J/m², as the mean of its two sides.", "The remaining notes are on the crystal's structure and ground state.", "Another structure of this formula, a measured one (COD 1538487) in space group R-3m, lies 7 meV per atom below the crystal."]}, "run_times": {"this_property": ["The learned potential PET-OMat, first guess at the structure, which DFT may not use (4 atoms): 10 s on 4 vCPUs (AMD EPYC).", "The learned potential PET-OMat, screening and relaxations of candidate slabs, 3 runs (at most 96 atoms): from 22 s (1 face) to 77 s (8 faces) on 16 vCPUs (AMD EPYC), summing to 2.1 min.", "r²SCAN relaxation in a fixed cell, 4 runs (spin-polarised, cell with vacuum): from 21 s (20 atoms, 64 k-points, 6 steps) to 97 s (32 atoms, 40 k-points, 7 steps) on 16 vCPUs (AMD EPYC), summing to 3.0 min.", "r²SCAN single point, 5 runs (spin-polarised): from 16 s (20 atoms, 121 k-points, cell with vacuum) to 2.0 min (32 atoms, 88 k-points, cell with vacuum) on 16 vCPUs (AMD EPYC), summing to 3.8 min.", "r²SCAN single point, 3 runs (4 atoms, spin-polarised): from 17 s (4,050 k-points) to 48 s (4,290 k-points) on 4 vCPUs (AMD EPYC), summing to 1.8 min.", "Together these used 2.5 vCPU-hours.", "These runs were for 4 cuts of its faces together."]}}